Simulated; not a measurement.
{"formula": "ScMoO4F", "space_group": "C2/m", "property": "lattice thermal conductivity", "of": {"temperature_K": 300}, "method": {"name": "the phonons' Boltzmann equation by relaxation times, with three-phonon and isotope scattering, and wave-like tunnelling between branches, on forces from r²SCAN", "program": "The DFT code and phono3py 4.13, with our own scripts for the force constants", "known_error": "In our tests near 300 K, some in PBEsol, crystals that were too anharmonic for this method or had imaginary modes came out at 0.3 to 4 times the measured value."}, "notes": ["The crystal is taken as perfectly ordered, and any mixing of its elements on one kind of site, as in a solid solution, would usually lower the conductivity, and greatly if their masses differ widely.", "An element's sites are numbered in the order in which the structure lists them.", "Wavevectors q are in the reciprocal axes of the conventional cell.", "The remaining notes are on the crystal's structure and ground state.", "In a wide-gap oxide of Ti, V, Nb, Ta, Mo or W, the gap in r²SCAN is typically 0 to 15% below the measured edge of absorption, by our tests."], "caution": "Some of these results are doubtful; see the notes after them.", "structure": {"cell": {"a": 9.131, "b": 7.046, "c": 8.259, "beta": 118.76}, "sites": [["Sc", "4i", 0.178, 0, 0.1868], ["Mo", "4i", 0.3645, 0, 0.7054], ["O", "4i", 0.2321, 0, 0.464], ["O", "4i", 0.4257, 0, 0.2482], ["O", "8j", 0.1734, 0.296, 0.1975], ["F", "4i", 0.0756, 0, 0.9075]], "relaxed_in": "r²SCAN", "starting_structure": "a calculated one from the Open Quantum Materials Database"}, "values": {"conductivity_W_per_m_K": null}, "ground_state": {"method": "r²SCAN", "program": "dft", "energy_above_hull_meV_per_atom": 19, "magnetic_order": "none"}, "notes_on_the_results": {"notes": ["The conductivity isn't settled, since the fitted force constants give imaginary phonons, among them a long sound wave of 11i cm⁻¹ at q = (0, 0, 1/7) (in the Brillouin zone of C2/m), moving the atoms mostly along b, with 39% of its kinetic energy on Mo, 39% on O (19% on O3 and 12% on O2) and 17% on Sc, so the crystal may be unstable at 0 K in this method, though the error from the fit or the k-points can be as large in a soft mode.", "With the imaginary modes simply left out, phono3py gives 2.9 W/(m K) at 300 K, as a mean over directions, with principal values from 1.6 to 4.4. That is by relaxation times and tunnelling, and without four-phonon scattering. It may be far off, and counts as no value. In our test in DFT, five real crystals with modes of up to 110i cm⁻¹ came out at 0.3 to 1.9 times their measured conductivities.", "In its harmonic spectrum, by frozen waves, a mode at Γ or on the zone's boundary is too soft, beside the calculation's noise, to be sure of its frequency or that it's real.", "The remaining notes are on the crystal's structure and ground state.", "The crystal's relaxation moved far from the starting structure."]}, "run_times": {"this_property": ["Drawing of randomly displaced supercells: 2 s on 4 vCPUs (AMD EPYC).", "r²SCAN single point, 84 runs: from 6 s (56 atoms, 6 k-points) to 53 s (70 atoms, 9 k-points) on 16 vCPUs, summing to 20 min.", "r²SCAN single point, 20 runs: from 14 s (42 atoms, 4 k-points) to 40 s (42 atoms, 9 k-points) on 4 vCPUs (Intel Xeon), summing to 9.4 min.", "r²SCAN DFPT permittivity and Born charges with their ground state (14 atoms, 45 k-points, further k-points of its own for the field's response): 24 s on 16 vCPUs (Intel Xeon).", "phono3py, harmonic phonons, after a fit of force constants to given forces (14 atoms, 490 q-points): 82 s on 16 vCPUs (Intel Xeon).", "phono3py, phonon Boltzmann transport by relaxation times with three-phonon scattering, after a fit of force constants to given forces (14 atoms, 490 q-points): 3.4 min on 16 vCPUs (Intel Xeon).", "Together these used 7.4 vCPU-hours."]}}